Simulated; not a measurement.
{"formula": "NiPdV2O8", "space_group": "P-3m1", "property": "lattice thermal conductivity", "of": {"temperature_K": 300}, "method": {"name": "the phonons' Boltzmann equation with three-phonon, four-phonon and isotope scattering but none by spins, and wave-like tunnelling between branches, on forces from r²SCAN+U", "program": "The DFT code, phono3py 4.13 and FourPhonon 1.3, with our own scripts for the force constants", "known_error": "In our test of r²SCAN near 300 K on 44 crystals that are bonded in three dimensions, it lay typically 13% above single crystals' measured values and 50% above polycrystals', and one in ten was off by a factor of 2. None of those was a metal or a magnet, or held hydrogen."}, "notes": ["Ni and Pd are ordered here on sites with like surroundings, over which a real sample may mix them at random. The conductivity is the ordered model's. Scattering by disorder is left out, so the disordered alloy's may be several times lower, above all where it mixes unlike masses.", "The conductivity is a mean over directions, for the perfect lattice as it is at 0 K, whether or not that survives to this temperature.", "The force constants were fitted to the forces in 90 randomly displaced supercells, with Born charges found by perturbation theory with PBEsol+U, on the crystal as relaxed in that, with a U of 6.2 eV on Ni and 2.4 eV on V.", "The forces are those of the ferromagnetic state that was calculated, at 0 K. Heat that the spins carry is left out, and so is their scattering of phonons. That scattering would lower the lattice's part, above all where the spins are disordered. In our test at 300 K, MnF₂, MnO and MnTe, and NiO and Fe₂O₃ with a U, came out at 0.7 to 1.4 times their measured conductivities, but Cr₂O₃ at 3.4 times.", "The strongest bonds set the cubic forces' share, which says little of a loosely held atom.", "The carriers' medians are weighted by the heat that each mode carries, and that of the free path needn't be the product of the other two. These medians follow whichever modes still carry the heat, so more scattering can raise them.", "Branches are counted from the lowest at each wavevector.", "The phonons' mesh has 729 wavevectors, and a listed mode's share of the heat is that of all its equivalent wavevectors together. The modes nearest Γ also stand for the longer waves that the mesh misses, so their shares, and those of the lowest frequencies, depend on the mesh.", "Tunnelling between branches is in the conductivity, and is left out of the shares of the heat and of the medians.", "An element's sites are numbered in the order in which the structure lists them.", "The heat capacity and the diffusivity too are the vibrations' alone.", "Wavevectors q are in the reciprocal axes of the conventional cell.", "The remaining notes are on the crystal's structure and ground state.", "In our tests on oxides of divalent Mn or Ni, the gap in r²SCAN with a U was mostly too narrow, by up to 1.8 eV.", "r²SCAN+U can choose the wrong magnetic order, or give one to a crystal that really has none."], "caution": "The crystal's structure or ground state is in some doubt; see the notes after the results.", "values": {"conductivity_W_per_m_K": 11, "conductivity_by_axis_W_per_m_K": {"a": 11, "b": 11, "c": 10}, "isotopically_pure_conductivity_W_per_m_K": 11, "conductivity_in_100_nm_grains_W_per_m_K": 6.9, "frequency_below_which_heat_is_carried_in_100_nm_grains_cm-1": {"50%": 96, "90%": 291}, "percent_of_heat_by_the_lowest_three_branches_in_100_nm_grains": 68, "lattice_thermal_diffusivity_mm2_per_s": 4.3, "isochoric_heat_capacity_MJ_per_m3_K": 2.46, "heat_carriers": {"median_free_path_nm": 38, "median_speed_km_per_s": 3.0, "median_lifetime_ps": 10, "percent_of_heat_capacity_that_carries_half_the_heat": 1.5}, "frequency_below_which_heat_is_carried_cm-1": {"50%": 76, "90%": 247}, "percent_of_heat_by_frequency_cm-1": {"0 to 50": 24, "50 to 100": 42, "100 to 150": 16, "150 to 200": 4, "200 to 250": 4, "250 to 300": 4, "300 to 350": 3, "over 350": 3}, "percent_of_heat_by_branch": {"1": 23, "2": 29, "3": 26, "4": 3, "5": 2, "6": 2, "7 to 36": 15}, "modes_that_carry_the_most_heat": [{"branch": 3, "at": "q = (1/9, 0, 0)", "equivalent_wavevectors": 6, "frequency_cm-1": 52, "speed_km_per_s": 6.7, "lifetime_ps": 37, "percent_of_heat": 6.9}, {"branch": 2, "at": "q = (1/9, 0, 1/9)", "equivalent_wavevectors": 6, "frequency_cm-1": 34, "speed_km_per_s": 3.4, "lifetime_ps": 73, "percent_of_heat": 3.0}, {"branch": 3, "at": "q = (0, 1/9, 1/9)", "equivalent_wavevectors": 6, "frequency_cm-1": 62, "speed_km_per_s": 6.0, "lifetime_ps": 22, "percent_of_heat": 2.8}, {"branch": 2, "at": "q = (1/9, 0, 0)", "equivalent_wavevectors": 6, "frequency_cm-1": 23, "speed_km_per_s": 2.9, "lifetime_ps": 78, "percent_of_heat": 2.7}, {"branch": 1, "at": "q = (1/9, 0, 1/9)", "equivalent_wavevectors": 6, "frequency_cm-1": 30, "speed_km_per_s": 3.0, "lifetime_ps": 78, "percent_of_heat": 2.4}, {"branch": 2, "at": "q = (0, 1/9, 1/9)", "equivalent_wavevectors": 6, "frequency_cm-1": 35, "speed_km_per_s": 3.5, "lifetime_ps": 53, "percent_of_heat": 2.2}, {"branch": 1, "at": "q = (1/9, 0, 0)", "equivalent_wavevectors": 6, "frequency_cm-1": 21, "speed_km_per_s": 2.8, "lifetime_ps": 63, "percent_of_heat": 2.0}, {"branch": 3, "at": "q = (0, 0, 1/9)", "equivalent_wavevectors": 2, "frequency_cm-1": 39, "speed_km_per_s": 5.6, "lifetime_ps": 46, "percent_of_heat": 1.9}], "heat_capacity_weighted_anharmonic_linewidth_percent_of_frequency": 1.4, "cubic_forces_at_classical_thermal_displacements_percent_of_harmonic": 15, "four_phonon_percent_of_heat_carrying_phonons_scattering": 5, "tunnelling_percent_of_conductivity": 4}, "structure": {"cell": {"a": 5.577, "c": 5.512}, "sites": [["Ni", "1a", 0, 0, 0], ["Pd", "1b", 0, 0, 0.5], ["V", "2d", "1/3", "2/3", 0.1947], ["O", "2d", "1/3", "2/3", 0.9075], ["O", "6i", 0.154, 0.846, 0.2631]], "relaxed_in": "r²SCAN+U (U = 2.4 eV on Ni and 1 eV on V)", "starting_structure": "a calculated one from the Alexandria database"}, "ground_state": {"method": "r²SCAN+U", "program": "dft", "energy_above_hull_meV_per_atom": 133, "magnetic_order": "ferromagnetic", "kind_of_order_is_decided_in_this_method": false}, "notes_on_the_results": {"notes": ["The conductivity would be 5% higher without four-phonon scattering, and 1% lower in the relaxation-time approximation.", "Our own correction for the longest sound waves, which phono3py's mesh samples poorly, gives 12% of the conductivity.", "The grains' walls are taken to scatter every phonon. The conductivity in grains includes 0.38 W/(m K) of tunnelling, which was calculated again with the walls' scattering added to the modes' widths.", "Tunnelling isn't calculated again for the mean values without four-phonon scattering and with one isotope of each element, but is held at 0.38 W/(m K).", "By the fitted force constants, the lowest optical mode at Γ is 127 cm⁻¹, moving the atoms mostly perpendicular to c, with 100% of its kinetic energy on O (100% on O2); and the lowest mode of the waves that double the cell, at M, is 71 cm⁻¹, moving the atoms mostly perpendicular to c, with 33% of its kinetic energy on O (23% on O2), 28% on Pd, 22% on V and 17% on Ni. A mode can be low because its atoms are heavy, so these shares needn't show which atom is held most loosely.", "A separate calculation of its harmonic spectrum, by frozen waves, found no imaginary mode at its own wavevectors.", "The remaining notes are on the crystal's structure and ground state.", "The magnetic order is undecided, since the lowest states are too close to rank with confidence.", "The gap depends on the order: in r²SCAN+U and on the same k-points, another state, with opposed spins and no net moment, has a gap that is 0.08 eV wider."]}, "run_times": {"this_property": ["Drawing of randomly displaced supercells: 2 s on 4 vCPUs (AMD EPYC).", "r²SCAN+U single point, 94 runs (spin-polarised): from 14 s (36 atoms, 12 k-points) to 54 s (60 atoms, 12 k-points) on 16 vCPUs, summing to 48 min.", "PBEsol+U single point, 2 runs (12 atoms, spin-polarised): 5 s (4×4×4 k-mesh) and 9 s (336 k-points) on 4 vCPUs (Intel Xeon).", "PBEsol+U relaxation (12 atoms, 4×4×4 k-mesh, spin-polarised, 6 steps): 9 s on 4 vCPUs (Intel Xeon).", "PBEsol+U single point with band energies (12 atoms, 336 k-points, bands at 75 k-points, spin-polarised): 8 s on 16 vCPUs (Intel Xeon).", "PBEsol+U single point with band energies (12 atoms, 336 k-points, bands at 28 k-points, spin-polarised): 12 s on 4 vCPUs (Intel Xeon).", "PBEsol+U DFPT permittivity and Born charges with their ground state (12 atoms, 180 k-points, further k-points of its own for the field's response, spin-polarised): 41 s on 16 vCPUs (Intel Xeon).", "phono3py and FourPhonon, phonon Boltzmann transport with three-phonon scattering and randomly sampled four-phonon processes, after a fit of force constants to given forces (12 atoms, 729 three-phonon q-points): 2.6 min on 16 vCPUs (AMD EPYC).", "Together these used 14 vCPU-hours."]}}